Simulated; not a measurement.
{"formula": "NaTlMgI4", "space_group": "P2_1/m", "property": "orbital make-up of the electronic states", "method": {"name": "r²SCAN+rVV10, with Löwdin's projections of the states", "program": "our DFT code", "known_error": "In our tests on 61 crystals, our DFT code and VASP agreed within 0.05 eV on a centre and 1 point on a share nine times in ten, but another choice of orbitals often changes a share by 10 to 60% of itself, and typically moves a centre by 0.1 eV, or by 0.3 for an early metal's d and 0.7 for a metal's p."}, "notes": ["Our DFT code projects the states on free atoms' orbitals, made orthogonal by Löwdin's method, and our own script averages over energy, so counts and shares are approximate.", "A shell's centre is the mean energy of the middle 80% of its filled states, over all its element's atoms, and its marks are the means around their 10% and 90% points. Its count includes its share of the bonds, so a formally empty shell has one too.", "Energies are from the valence-band top, and states are counted down to −17 eV. A shell may have gaps between its marks, so its centre is a mean and needn't be a level. Weight in a distant band can pull a mark far out, and the centre too.", "The shares of the highest filled and the lowest empty state are means over any states that are degenerate with them. Those within 0.3 eV can differ, since a flatter band nearby can outweigh that state.", "The rest of the states lies in shells that aren't named, such as most elements' outer s, or in no orbital, as between the atoms. Most metals' empty p shells aren't projected on, so their neighbours' counts and shares take in part of that weight.", "These states are calculated without spin–orbit coupling, which would split I 5p and Tl 6p.", "The remaining notes are on the crystal's structure and ground state.", "Without spin–orbit coupling, the gap in r²SCAN+rVV10 of a halide of Tl or Pb is typically about 10% too narrow.", "With spin–orbit coupling a gap in r²SCAN+rVV10 is usually too narrow, so it needn't be nearer the real one than the gap without."], "values": {"filled_shells": {"Tl 6s": {"electrons_per_atom": 2.0, "centre_eV": -3.91, "lower_mark_eV": -4.7, "upper_mark_eV": -0.6}, "Tl 6p": {"electrons_per_atom": 0.9, "centre_eV": null, "lower_mark_eV": null, "upper_mark_eV": -1.0}, "I 5p": {"electrons_per_atom": 5.6, "centre_eV": -1.28, "lower_mark_eV": -2.7, "upper_mark_eV": -0.4}}, "shares_within_0.3_eV_of_the_valence_band_top_percent": {"I 5p": 90, "Tl 6s": 8, "Tl 6p": 1, "the rest": 1}, "shares_within_0.3_eV_of_the_conduction_band_bottom_percent": {"Tl 6p": 65, "I 5p": 7, "the rest": 28}, "shares_of_the_highest_filled_state_percent": {"I 5p": 82, "Tl 6s": 17, "Tl 6p": 1, "the rest": 1}, "shares_of_the_lowest_empty_state_percent": {"Tl 6p": 61, "I 5p": 4, "the rest": 35}}, "structure": {"cell": {"a": 7.601, "b": 8.043, "c": 9.175, "beta": 106.58}, "sites": [["Na", "2e", 0.2338, 0.25, 0.0658], ["Tl", "2e", 0.2128, 0.25, 0.55], ["Mg", "2e", 0.7649, 0.25, 0.181], ["I", "2e", 0.5408, 0.25, 0.8942], ["I", "2e", 0.5736, 0.25, 0.3873], ["I", "4f", -0.0114, 0.0063, 0.7679]], "relaxed_in": "r²SCAN+rVV10", "starting_structure": "a calculated one from the Alexandria database"}, "ground_state": {"method": "r²SCAN+rVV10", "program": "our DFT code", "energy_above_hull_meV_per_atom": 60, "magnetic_order": "none"}, "notes_on_the_results": {"notes": ["Part of Tl 6p lies far down, among the s bands, which pull its lower mark down to −11.6 eV, and can pull its centre too, which comes out at −3.54 eV, so neither is given as a value."]}, "run_times": {"this_property": ["Our DFT code, r²SCAN+rVV10 single point with density of states (14 atoms, 36 k-points, 392-point k-mesh for the density of states): 72 s on 16 vCPUs (Intel Xeon)."]}}